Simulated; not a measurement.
{"formula": "NiPt5", "space_group": "P4/mmm", "property": "Bader charges", "method": {"name": "r²SCAN, with Bader's analysis of the density", "program": "our DFT code", "known_error": "In our tests on over 100 crystals, our DFT code's and VASP's mean charges of an element differed by 0.01 e in the median, and by about 0.3 e at most, in perchlorates, where our DFT code's match a calculation with all the electrons."}, "notes": ["Sites are numbered by element in the order of the structure's list, and are given only where an element's atoms differ by 0.05 e or more.", "A Bader charge is not an oxidation state: in a salt it's usually smaller, and in an alloy it also counts how the atoms share the space.", "Our own script averages the atoms' charges, and gives any maximum of the density on a bond between two like atoms of a non-metal or metalloid to those atoms.", "Electrons between the atoms, as in an electride, count as an atom's unless the density has a maximum there.", "The values leave out spin–orbit coupling.", "The remaining notes are on the crystal's structure and ground state.", "r²SCAN can give a metal moments that are too large, or that the real one lacks, and can choose the wrong order."], "caution": "The crystal's structure or ground state is in some doubt; see the notes after the results.", "values": {"mean_charges_e": {"Ni": 0.49, "Pt": -0.1}, "charges_of_unlike_sites_e": {"Pt1": 0.01, "Pt2": -0.02, "Pt3": -0.23}, "mean_basin_volumes_Å3": {"Ni": 9.6, "Pt": 15.6}}, "structure": {"cell": {"a": 2.756, "c": 11.534}, "sites": [["Ni", "1a", 0, 0, 0], ["Pt", "1d", 0.5, 0.5, 0.5], ["Pt", "2g", 0, 0, 0.326], ["Pt", "2h", 0.5, 0.5, 0.149]], "relaxed_in": "r²SCAN", "starting_structure": "a calculated one from the Alexandria database"}, "ground_state": {"method": "r²SCAN", "program": "our DFT code", "energy_above_hull_meV_per_atom": 11, "magnetic_order": "ferromagnetic"}, "notes_on_the_results": {"notes": ["The remaining notes are on the crystal's structure and ground state.", "Another structure of this formula, one from Alexandria in space group Cmmm, lies 11 meV per atom below the crystal."]}, "run_times": {"this_property": ["Our DFT code, r²SCAN single point with Bader charges (6 atoms, 1,296 k-points, spin-polarised): 78 s on 4 vCPUs (AMD EPYC)."]}}